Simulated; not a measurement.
{"property": "XPS core-level shifts at a defect", "host": "wurtzite AlN", "formula": "AlN", "space_group": "P6_3mc", "defect": "Ca on a site of Al next to a vacancy of N", "symbol": "Ca_Al–v_N(-2)", "charge": -2, "series": ["Core-level shifts of Ca in wurtzite AlN", "Core-level shifts of the host's atoms around a guest on a site of Al next to a vacancy of N in wurtzite AlN"], "method": "Every value is calculated by DFT, and not measured, in the plane-wave PAW program VASP 6.6.1. The cell has 160 sites, on a lattice from r²SCAN in our DFT code, with one mean-value k-point, a cutoff of 410 eV and the PAW files Al_GW, Ca_sv and N. The start is the lowest state of this charge in an earlier search of many sites, shapes and spins, in r²SCAN and HSE06. Its relaxation is in the meta-GGA r²SCAN, as a closed shell. That state's bonds, charges and core levels are used to choose at most three atoms, within 5.5 Å of the defect. On that structure, r²SCAN, the screened hybrid HSE06 and the GGA PBEsol give each one's binding energy as the difference of two total energies (ΔSCF), without and with a whole core hole. Its electron leaves the cell, the valence electrons relax, and the atoms and the other core electrons are held. The hole has no spin, and there is no spin–orbit coupling. Such an energy holds a constant of the PAW file, so only its shift is given, from a reference in the same supercell. Our own code aligns each cell with the perfect one by its far atoms' core levels, and takes out the potential of a charged defect's images, as Kumagai and Oba's point charges (Phys. Rev. B 89, 195205) in the crystal's calculated static permittivity. Bader charges are from critic2, with the smooth valence density summed in the whole density's basins, so they can differ from all-electron ones. The warm-ups start from neutral atoms' density, which in a charged cell draws a harmless warning from VASP's mixer (BRMIX).", "definitions": "A positive shift is to a higher binding energy. It's that between two peaks of one sample, with one Fermi level, in the limit of few defects. A defect that moves the Fermi level also moves all the peaks together, which isn't counted. A charged defect's own potential is counted, with no screening by free carriers or by a nearby defect of the other sign. The initial-state part is from the Kohn–Sham core level in the ground state, and the screening part is the rest, which is negative where the electrons screen the hole better than at the reference. The final state is the one that an SCF with a closed shell reached, and there are no satellites, widths or intensities. Few atoms lie beside a dilute defect, so a shift doesn't show that its peak could be seen. A small v is a vacancy.", "lab_check": "This method missed its lab check, whose mark was a mean miss of 25%. On 36 shifts of a host's atom with one or two known bonds changed, r²SCAN's mean miss was 0.63 eV, or 56% of the measured shifts' mean size (59% in HSE06 and 52% in PBEsol). Of the 34 that were measured at 0.3 eV or more, it gave 33 the right sign and 1 almost no shift, but it gave the smaller shift of Si–H in silicon the wrong sign. All are lines of O, C, Si, Ge or As, so no metal's line was checked, and none was measured at a lone defect in a bulk crystal. They are of the same bond at a surface, at an interface or in a film, where its strain, screening and charge differ. Our shift was too large in 13 of the 14 where our defect was charged (mostly O–H), and too small in 15 of the 22 where it was neutral. On 6 shifts between two forms of a guest, mostly in heavily doped or implanted samples, r²SCAN's mean miss was 2.55 eV (89%), with every sign right. Most of that miss is from two shifts in SiO₂ between forms of opposite charge, which it made about 2.5 times too large.", "known_error": "In our tests in r²SCAN, a cell about twice as large moved 35 shifts at 16 charged defects by a mean 0.02 eV (1.5% of their mean size) and at most 0.08, and 12 shifts at 6 neutral ones by a mean 0.04 eV (6%) and at most 0.15, at a deep defect in silicon. A cutoff of 600 eV with harder PAW files for the light elements moved 20 shifts by a mean 0.01 eV (0.7%). Like atoms' core levels in the perfect cells differ by up to 0.04 eV, and mostly by under 0.01, so a shift of under 0.1 eV means little. Searching 61 defects again, with three times the random moves, found a lower state at 7 of their 183 stable charges (4%).", "notes": ["Any electrons in the empty site are counted in its neighbours' Bader charges, and can be shared out unevenly among like atoms, so only their sum is reliable.", "In our tests on a few gas molecules, the frozen core of this PAW file for Al put two Al 2p shifts a mean 0.15 eV (12%) off all-electron ΔSCF's in PySCF."], "lines": [{"line": "Ca 2p", "atom": "Ca1", "which": "the defect's own Ca", "neighbours_in_r²SCAN": "4 N at 2.22 to 2.96 Å and 1 Al at 2.82 Å", "Bader_charge_in_r²SCAN_e": 1.27, "against": "the line of Ca_Al(-1) in the same crystal", "shift_eV": {"r²SCAN": -1.18, "HSE06": -1.2, "PBEsol": -1.09}, "agreement_between_methods": "The three methods agree on the sign. They span 0.11 eV, or 10% of their mean size.", "parts_in_r²SCAN_eV": {"initial_state": -0.38, "screening": -0.8}, "alignment_and_images_included_in_r²SCAN_eV": -0.44, "reference_sites_in_r²SCAN": [{"neighbours": "4 N at 2.19 to 2.25 Å", "Bader_charge_e": 1.39}]}, {"line": "N 1s", "atom": "N6", "which": "the N whose bonds the defect changes most, or one of several such, which is on or near a site of its own, 2.2 Å from the nearest part of the defect", "neighbours_in_r²SCAN": "3 Al at 1.82 to 1.84 Å and 1 Ca at 2.23 Å", "Bader_charge_in_r²SCAN_e": -2.32, "against": "the line of N in the perfect crystal", "shift_eV": {"r²SCAN": -1.94, "HSE06": -1.94, "PBEsol": -1.84}, "agreement_between_methods": "The three methods agree on the sign. They span 0.10 eV, or 5% of their mean size.", "parts_in_r²SCAN_eV": {"initial_state": -1.84, "screening": -0.1}, "alignment_and_images_included_in_r²SCAN_eV": -0.79, "reference_sites_in_r²SCAN": [{"neighbours": "4 Al at 1.89 to 1.90 Å", "Bader_charge_e": -2.4}]}, {"line": "Al 2p", "atom": "Al3", "which": "the Al whose bonds the defect changes most, or one of several such, which is on or near a site of its own, 1.9 Å from the nearest part of the defect", "neighbours_in_r²SCAN": "3 N at 1.92 to 1.98 Å", "Bader_charge_in_r²SCAN_e": 1.19, "against": "the line of Al in the perfect crystal", "shift_eV": {"r²SCAN": -1.72, "HSE06": -1.67, "PBEsol": -1.55}, "agreement_between_methods": "The three methods agree on the sign. They span 0.17 eV, or 10% of their mean size.", "parts_in_r²SCAN_eV": {"initial_state": -1.12, "screening": -0.6}, "alignment_and_images_included_in_r²SCAN_eV": -0.8, "reference_sites_in_r²SCAN": [{"neighbours": "4 N at 1.89 to 1.90 Å", "Bader_charge_e": 2.4}]}], "structure_in_r²SCAN": {"shape": "One Ca lies on a 4-fold site of Al, with 4 N at 2.22 to 2.96 Å and 1 Al at 2.82 Å. A 4-fold site of N is empty, 1.65 Å from the Ca.", "largest_force_eV_per_Å": 0.03, "triplet_above_the_closed_shell_at_this_structure_and_k_point_eV": 0.56, "nearest_and_most_shifted_atoms": {"columns": "atom, x, y and z (Å from the defect's middle), Bader charge (e), and initial-state shift (eV; Al 2p, Ca 2p and N 1s) from its own site in the perfect crystal, or for one of the defect's own atoms from its reference", "rows": ["Ca1 -0.689 0.391 0.228 +1.27 -0.38", "Al2 2.125 0.312 0.326 +2.05 -0.85", "Al3 0.796 -2.105 0.531 +1.19 -1.12", "Al4 0.781 -0.301 -2.147 +1.26 -1.40", "N5 -2.641 -0.516 -0.317 -2.31 -1.78", "N6 -0.869 2.553 -0.298 -2.32 -1.84", "N7 -0.867 0.499 2.522 -2.34 -1.66", "N8 -0.900 0.522 -2.724 -2.42 -0.76", "N9 -0.814 -3.007 -0.200 -2.40 -0.54", "Al10 0.714 -0.438 2.803 +2.38 -1.13", "N11 2.216 2.255 -0.197 -2.40 -0.80", "Al12 -0.859 2.340 -2.126 +2.39 -1.02", "Al13 -2.459 -0.409 -2.146 +2.39 -1.01", "N14 0.709 -2.155 -2.744 -2.41 -0.78", "N15 3.793 -0.412 -0.246 -2.41 -0.79", "N16 2.278 0.525 2.301 -2.42 -1.10", "N17 2.330 0.542 -2.849 -2.43 -1.11", "N18 0.696 -2.319 2.432 -2.45 -1.23"]}, "references": {"Ca_Al(-1)": "One Ca lies on a 4-fold site of Al, with 4 N at 2.19 to 2.25 Å."}, "primitive_cell_Å": ["3.1071 0.0000 0.0000", "-1.5536 2.6908 0.0000", "0.0000 0.0000 4.9789"], "supercell_matrix": [[-4, 0, 0], [1, -2, 2], [2, 5, 0]], "nearest_image_Å": 12.4}, "run_times": ["r²SCAN relaxation in VASP, with core levels and a triplet's single point, 2 runs (159 to 160 atoms): 617 to 696 s each on 16 vCPUs (AMD EPYC).", "r²SCAN relaxation of the perfect cell in VASP, with core levels (160 atoms): 205 s on 16 vCPUs (AMD EPYC).", "r²SCAN single point in VASP, and its Bader charges in critic2, 3 runs (159 to 160 atoms): 173 to 495 s each on 16 vCPUs (AMD EPYC).", "r²SCAN single points without a core hole and with each, in VASP, from a semilocal warm-up, 4 runs (159 to 160 atoms): 252 to 1,106 s each on 16 vCPUs (AMD EPYC, Intel Xeon).", "HSE06 single point without a core hole, in VASP, from a semilocal warm-up, 3 runs (159 to 160 atoms): 560 to 636 s each on 16 vCPUs (AMD EPYC, Intel Xeon).", "HSE06 single point with a core hole, in VASP, from a semilocal warm-up, 6 runs (159 to 160 atoms): 383 to 701 s each on 16 vCPUs (AMD EPYC, Intel Xeon).", "PBEsol single points without a core hole and with each, in VASP, from a semilocal warm-up, 4 runs (159 to 160 atoms): 89 to 458 s each on 16 vCPUs (AMD EPYC, Intel Xeon).", "PBEsol single point without a core hole, in VASP, from a semilocal warm-up (160 atoms): 59 s on 16 vCPUs (Intel Xeon)."]}